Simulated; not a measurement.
{"material": "amorphous SiO₂/largely crystalline HfO₂ with an oxide layer of 50% Ag and 50% Ge", "family": "dipole layers between amorphous silica and largely crystalline hafnia", "design": {"dopant": "Ag", "codopant": "Ge", "share": 50}, "added_cations_1e14_per_cm2": {"Ag": 3.63, "Ge": 3.63}, "method": "Learned potentials made this structure. NEP89 quenched the two films, and PET-MAD relaxed them, and then, with every mass set to 25 u, melted the middle of the stack at 5000 K, held it at 3200 K for 4.5 ps, cooled it to 1400 K in 9 ps and then to 100 K, and relaxed it. r²SCAN at 500 eV (PAW, Γ point, dipole correction) then relaxed it for up to 12 steps, towards 0.12 eV/Å. Atoms tagged 0 stayed where the potentials put them, and those tagged 2 moved as one body. The undoped stacks' and crystalline oxides' values were calculated beforehand in the DFT code, with the same PAW files. A threshold shift is the vacuum step of a blank, which is the same stack with a layer of HfO₂, less this stack's.", "check_against_measurements": "This method missed its check: for six elements, differences between mean shifts were 0.32 V off, where 0.25 was allowed and predicting no change gives 0.44. That supports a large change's direction, and not its size. The other quantities are unchecked. No measured shift was compared for Ag. No measured shift was compared for Ge.", "limits": "There is no silicon channel, gate metal or fixed charge, and the layer was put at the interface by hand. The potentials have no explicit long-range electrostatics. PET-MAD's energies favour large dipoles more than r²SCAN's do, so it probably exaggerates differences between layers. The slab's free faces can set its gap. The melt's height is fixed by an assumed volume for each oxide, which the added thickness mostly repeats.", "note": "This is one small glass. Its step scatters from glass to glass by 0.6 to 1.2 V, depending on the layer, so only the mean of many is a prediction. A state's shares are as the DFT code divides it among the atoms, and another division would give other shares.", "zero_of_the_shifts": "The blank only adds HfO₂ to HfO₂, which should shift nothing, yet its vacuum step lies 0.26 ± 0.05 V from that of the stack with no layer, for an unknown cause. So the zero of these shifts is unsure by about that much, and those from the blank were mostly more negative than the measured ones.", "threshold_shift_of_all_cells_V": {"mean": -0.768, "standard_error": 0.079, "cells": 123, "mean_from_the_stack_with_no_layer": -0.512}, "r2SCAN": {"vacuum_step_hafnia_less_silica_eV": -0.638, "slab_gap_eV": 2.988, "highest_filled_state_shares": {"O": 0.42, "Si": 0.02, "Hf": 0.01, "Ge": 0.0, "Ag": 0.55}, "lowest_empty_state_shares": {"O": 0.49, "Si": 0.04, "Hf": 0.04, "Ge": 0.09, "Ag": 0.34}, "threshold_shift_V": 0.184, "largest_force_left_eV_per_angstrom": 0.598, "dopants": {"Ag": {"effective_coordination_number": 3.1, "oxygen_bond_angstrom": 2.327, "share_of_its_oxygens_on_Si": 0.42, "share_of_its_oxygens_on_Hf": 0.58}, "Ge": {"effective_coordination_number": 4.14, "oxygen_bond_angstrom": 1.777, "share_of_its_oxygens_on_Si": 0.21, "share_of_its_oxygens_on_Hf": 0.64}}, "Si_O_Si_bridges": 45, "oxygens_on_one_Si": 6, "O_O_bonds": 0}, "structure_from_the_learned_potentials": {"cell_angstrom": [10.5, 10.5, 29.0], "elements": "O O Si Si Si O O O Si O O Si O O Si O Si O Si Si O O O O O Si O Si O O O O Si O Si Si O O Si O O O O Si O O O O O O Si O O Si O O O O O O Si O Si O Si Si O O O Si Si O O O O O O O Hf O O Hf O Hf O Hf Hf O Hf O Hf Hf O O Hf O O O Hf O O O O O O Hf O O Hf O O Hf O O Hf O Hf O Hf O Hf Hf Hf O Hf O Hf O O O Hf O O O O O O O O O Hf O O Hf O Ge O Ge O O Ge Ge O O O O Ag Ag O Ag O Ag", "tags": "111000111001100110111010000111100000001000100111101011110011111010111000221111211121221112211211222122211221112111112111122122111212121122111112111111111111111111", "positions_angstrom": [[5.081, 8.976, 10.416], [9.527, 0.735, 10.525], [0.588, 6.29, 11.046], [5.177, 0.056, 6.889], [10.236, 8.836, 7.275], [8.065, 0.122, 8.588], [2.04, 4.402, 15.684], [1.677, 10.12, 10.383], [6.491, 0.348, 12.701], [1.141, 4.42, 7.668], [4.697, 5.555, 5.708], [1.048, 3.136, 11.927], [8.198, 0.414, 12.87], [2.021, 5.082, 5.303], [1.091, 3.98, 6.102], [1.212, 7.698, 11.689], [4.214, 8.664, 13.091], [6.965, 6.523, 6.851], [9.046, 9.98, 9.659], [4.79, 4.886, 9.503], [1.103, 6.294, 9.506], [5.476, 10.496, 8.452], [8.007, 6.872, 9.188], [4.266, 1.364, 6.49], [8.49, 2.088, 6.859], [3.159, 6.142, 5.834], [2.283, 10.496, 5.518], [5.179, 0.041, 10.023], [0.897, 4.759, 11.616], [1.664, 2.287, 10.644], [4.878, 6.513, 9.71], [9.384, 10.019, 6.479], [2.674, 8.983, 6.032], [4.204, 9.258, 6.609], [2.622, 1.268, 6.502], [8.585, 3.684, 6.515], [8.774, 4.814, 7.696], [2.877, 6.382, 7.421], [2.291, 1.015, 9.753], [6.706, 0.15, 6.282], [2.934, 7.616, 5.15], [1.292, 8.655, 6.863], [0.259, 10.131, 12.574], [8.154, 0.487, 7.01], [1.854, 2.555, 5.923], [8.438, 8.927, 10.727], [3.176, 4.615, 9.306], [9.034, 5.407, 14.328], [1.868, 3.108, 13.365], [9.471, 7.399, 7.082], [1.35, 3.117, 14.983], [7.084, 4.106, 5.924], [6.826, 7.084, 11.455], [9.654, 0.789, 12.121], [6.238, 0.669, 11.12], [4.367, 7.304, 12.202], [10.009, 3.853, 5.669], [5.543, 4.683, 8.072], [2.899, 9.503, 12.626], [9.488, 6.491, 11.272], [8.229, 7.315, 10.697], [2.229, 6.693, 17.756], [1.505, 9.32, 11.797], [2.164, 1.002, 8.062], [5.325, 7.451, 10.898], [2.068, 5.464, 8.484], [10.162, 2.322, 12.35], [3.85, 0.947, 10.167], [0.257, 0.821, 18.001], [8.352, 6.4, 7.714], [6.032, 5.204, 6.598], [10.206, 9.215, 8.855], [9.402, 3.328, 22.205], [1.897, 10.188, 21.587], [9.676, 1.64, 20.16], [7.478, 5.002, 20.197], [6.7, 7.258, 15.014], [9.978, 6.708, 18.362], [3.339, 8.589, 22.035], [4.452, 5.756, 15.93], [7.243, 7.789, 18.397], [9.864, 8.657, 17.656], [9.981, 8.672, 23.85], [5.873, 3.708, 20.651], [1.927, 1.593, 23.512], [3.108, 1.552, 21.849], [6.597, 9.616, 17.79], [5.017, 5.671, 21.022], [6.083, 2.251, 15.592], [4.156, 3.37, 22.001], [8.714, 1.409, 22.001], [0.502, 10.463, 19.966], [9.403, 9.359, 19.433], [6.838, 4.744, 22.746], [5.932, 0.115, 20.927], [4.542, 3.148, 16.465], [9.793, 7.022, 21.964], [7.24, 7.735, 23.777], [5.964, 6.608, 22.825], [1.81, 1.648, 15.574], [9.908, 10.163, 21.71], [1.532, 3.544, 21.712], [2.008, 8.64, 23.665], [6.839, 2.064, 21.447], [2.983, 0.111, 17.679], [0.654, 6.915, 23.425], [1.751, 6.804, 21.727], [1.935, 1.59, 20.125], [5.9, 7.247, 19.826], [2.334, 5.053, 19.771], [1.92, 5.019, 23.735], [4.115, 1.937, 18.158], [5.664, 0.904, 17.086], [5.656, 9.463, 13.032], [8.656, 1.596, 18.246], [5.157, 9.26, 19.295], [8.747, 5.232, 21.966], [8.155, 5.123, 16.649], [1.057, 3.34, 19.597], [3.91, 8.104, 14.562], [1.124, 6.692, 19.623], [3.051, 5.165, 22.026], [0.539, 3.377, 23.406], [4.964, 8.638, 16.816], [8.41, 8.531, 22.372], [9.923, 1.412, 23.693], [3.358, 8.419, 18.244], [10.205, 5.018, 20.219], [9.322, 7.723, 15.836], [7.407, 10.325, 22.369], [3.546, 4.948, 17.63], [9.944, 5.202, 23.746], [10.042, 3.377, 18.18], [5.424, 8.38, 21.588], [7.44, 7.086, 21.318], [4.611, 6.59, 18.444], [3.969, 6.755, 23.087], [4.335, 0.012, 22.273], [7.208, 0.38, 19.297], [8.405, 10.167, 17.038], [8.75, 4.823, 18.655], [4.645, 1.501, 20.093], [4.794, 3.83, 18.921], [0.715, 10.262, 23.299], [7.517, 3.094, 18.758], [8.634, 3.838, 15.261], [3.097, 7.953, 20.152], [1.47, 0.424, 16.772], [5.917, 1.324, 13.842], [5.368, 4.057, 10.705], [5.061, 7.337, 15.642], [8.206, 6.486, 15.429], [10.228, 3.125, 15.037], [0.771, 9.435, 16.207], [8.063, 2.34, 16.245], [7.014, 3.746, 14.483], [6.219, 4.084, 12.548], [3.85, 4.631, 13.979], [2.437, 3.134, 18.08], [9.23, 9.977, 14.834], [1.234, 8.783, 18.828], [0.815, 6.323, 15.726]]}, "structure_after_r2SCAN": {"cell_angstrom": [10.5, 10.5, 29.0], "elements": "O O Si Si Si O O O Si O O Si O O Si O Si O Si Si O O O O O Si O Si O O O O Si O Si Si O O Si O O O O Si O O O O O O Si O O Si O O O O O O Si O Si O Si Si O O O Si Si O O O O O O O Hf O O Hf O Hf O Hf Hf O Hf O Hf Hf O O Hf O O O Hf O O O O O O Hf O O Hf O O Hf O O Hf O Hf O Hf O Hf Hf Hf O Hf O Hf O O O Hf O O O O O O O O O Hf O O Hf O Ge O Ge O O Ge Ge O O O O Ag Ag O Ag O Ag", "tags": "111000111001100110111010000111100000001000100111101011110011111010111000221111211121221112211211222122211221112111112111122122111212121122111112111111111111111111", "positions_angstrom": [[5.104, 9.077, 10.465], [9.648, 0.788, 10.434], [0.633, 6.366, 11.014], [5.177, 0.056, 6.889], [10.236, 8.836, 7.275], [8.065, 0.122, 8.588], [2.649, 4.777, 14.991], [1.801, 10.134, 10.376], [6.63, 0.581, 12.637], [1.141, 4.42, 7.668], [4.697, 5.555, 5.708], [1.16, 3.208, 11.752], [8.311, 0.556, 12.735], [2.021, 5.082, 5.303], [1.091, 3.98, 6.102], [1.29, 7.756, 11.67], [4.371, 8.851, 13.147], [6.965, 6.523, 6.851], [9.079, 10.023, 9.649], [4.813, 4.962, 9.513], [1.124, 6.358, 9.463], [5.476, 10.496, 8.452], [8.017, 6.898, 9.182], [4.266, 1.364, 6.49], [8.49, 2.088, 6.859], [3.159, 6.142, 5.834], [2.283, 10.496, 5.518], [5.226, 0.134, 10.024], [0.93, 4.828, 11.524], [1.66, 2.353, 10.438], [4.875, 6.597, 9.733], [9.384, 10.019, 6.479], [2.674, 8.983, 6.032], [4.204, 9.258, 6.609], [2.622, 1.268, 6.502], [8.585, 3.684, 6.515], [8.774, 4.814, 7.696], [2.877, 6.382, 7.421], [2.343, 1.045, 9.717], [6.706, 0.15, 6.282], [2.934, 7.616, 5.15], [1.292, 8.655, 6.863], [0.354, 10.234, 12.504], [8.154, 0.487, 7.01], [1.854, 2.555, 5.923], [8.453, 8.995, 10.722], [3.199, 4.665, 9.329], [9.713, 5.741, 14.089], [2.177, 3.087, 12.993], [9.471, 7.399, 7.082], [1.951, 3.397, 14.607], [7.084, 4.106, 5.924], [6.855, 7.161, 11.433], [9.75, 0.909, 12.029], [6.313, 0.815, 11.044], [4.477, 7.448, 12.283], [10.009, 3.853, 5.669], [5.543, 4.683, 8.072], [2.957, 9.545, 12.719], [9.539, 6.592, 11.233], [8.261, 7.385, 10.679], [3.29, 7.194, 17.567], [1.614, 9.366, 11.796], [2.164, 1.002, 8.062], [5.353, 7.546, 10.909], [2.068, 5.464, 8.484], [10.278, 2.425, 12.252], [3.898, 1.043, 10.158], [1.223, 1.341, 17.81], [8.352, 6.4, 7.714], [6.032, 5.204, 6.598], [10.206, 9.215, 8.855], [10.516, 3.859, 21.962], [3.01, 10.719, 21.344], [10.87, 2.203, 19.956], [8.201, 5.882, 19.578], [7.493, 7.68, 14.678], [11.018, 7.135, 18.116], [4.453, 9.12, 21.792], [5.418, 6.136, 15.779], [8.402, 8.409, 18.086], [10.665, 9.067, 17.509], [11.094, 9.203, 23.607], [7.001, 4.233, 20.397], [3.041, 2.124, 23.268], [4.222, 2.083, 21.606], [7.536, 10.192, 17.53], [6.076, 6.203, 20.822], [6.718, 2.666, 15.43], [5.27, 3.901, 21.758], [9.827, 1.94, 21.758], [1.578, 10.937, 19.712], [10.411, 9.859, 19.294], [7.951, 5.275, 22.503], [7.036, 0.638, 20.701], [5.312, 3.621, 16.359], [10.907, 7.553, 21.721], [8.353, 8.266, 23.533], [7.078, 7.139, 22.582], [2.592, 2.053, 15.336], [11.021, 10.694, 21.467], [2.645, 4.075, 21.469], [3.122, 9.171, 23.422], [7.918, 2.58, 21.278], [3.862, 0.552, 17.419], [1.767, 7.446, 23.182], [2.864, 7.335, 21.483], [3.153, 2.128, 19.748], [7.083, 7.683, 19.564], [3.352, 5.593, 19.581], [3.033, 5.55, 23.491], [4.877, 2.416, 18.097], [6.438, 1.392, 16.985], [5.747, 9.734, 13.006], [9.65, 2.153, 18.029], [6.217, 9.774, 19.04], [9.86, 5.763, 21.723], [8.918, 5.579, 16.434], [1.997, 3.828, 19.371], [4.366, 8.33, 14.66], [2.172, 7.221, 19.417], [4.164, 5.696, 21.783], [1.653, 3.908, 23.163], [5.963, 9.116, 16.527], [9.523, 9.062, 22.128], [11.036, 1.942, 23.45], [4.39, 8.93, 18.022], [11.133, 5.506, 20.002], [10.138, 8.106, 15.644], [8.52, 10.856, 22.126], [4.624, 5.461, 17.562], [11.057, 5.733, 23.503], [10.99, 3.897, 17.91], [6.537, 8.911, 21.345], [8.586, 7.589, 21.121], [5.703, 7.127, 18.242], [5.082, 7.286, 22.844], [5.448, 0.543, 22.03], [8.264, 0.932, 19.044], [9.369, 10.729, 16.815], [9.724, 5.389, 18.362], [5.723, 1.992, 19.904], [5.763, 4.273, 18.781], [1.828, 10.792, 23.056], [8.64, 3.627, 18.935], [9.306, 4.204, 15.042], [4.143, 8.525, 19.918], [2.327, 0.823, 16.527], [6.201, 1.646, 13.761], [5.431, 4.2, 10.745], [5.891, 7.75, 15.425], [9.0, 6.91, 15.183], [10.842, 3.358, 14.894], [1.593, 9.824, 16.058], [8.676, 2.899, 16.244], [7.765, 3.926, 14.174], [6.675, 4.247, 12.368], [4.412, 5.247, 13.658], [3.305, 3.787, 17.826], [10.125, 10.383, 14.712], [2.202, 9.237, 18.628], [1.729, 6.72, 15.62]]}, "run_times": ["melt and quench of 2 cells with the learned potential PET-MAD, 64 runs (162 atoms): 2,078 to 6,622 s each on 4 vCPUs (AMD EPYC, Intel Xeon).", "r²SCAN relaxation, 127 runs (162 atoms): 109 to 910 s each on 16 vCPUs (AMD EPYC, Intel Xeon).", "HSE06 single point, 3 runs (162 atoms): 580 to 706 s each on 16 vCPUs (AMD EPYC)."]}